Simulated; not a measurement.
{"formula": "Rb2Pt3Te4", "space_group": "Fmmm", "property": "effective masses", "method": {"name": "r²SCAN+rVV10 without spin–orbit coupling or phonons, as the bare bands' conductivity masses, averaged over each edge's carriers at 300 K", "program": "The DFT code and BoltzTraP2 26.3.1", "known_error": "In our tests against HSE06 with spin–orbit coupling, r²SCAN's mean masses were 8% off for the electrons of 12 semiconductors and 13% off for the holes of nine, which were mostly too light."}, "notes": ["A carrier's mass is the harmonic mean over directions.", "The distance to the next band is the least at one k-point, among the states within 0.1 eV of the edge.", "Spin–orbit coupling on its heavy atoms can change the masses markedly.", "Coordinates of k are in the reciprocal axes of the conventional cell.", "The remaining notes are on the crystal's structure and ground state.", "Without spin–orbit coupling, a narrow gap in r²SCAN+rVV10 of a compound of Sb, Te, Hg or Tl can be too wide as well as too narrow."], "values": {"electron_mass_mₑ": 0.5, "electron_masses_by_direction_mₑ": {"along a": 0.33, "along c": 0.51, "along b": 1.1}, "electron_density_of_states_mass_mₑ": 0.85, "effective_density_of_conduction_states_at_300_K_per_cm3": 2e+19, "conduction_bottom_at": "near k = (0.45, 0, 1)", "distance_to_the_next_conduction_band_eV": 0.83, "hole_mass_mₑ": 0.53, "hole_masses_by_direction_mₑ": {"along b": 0.34, "along c": 0.42, "along a": 3.2}, "hole_density_of_states_mass_mₑ": 0.73, "effective_density_of_valence_states_at_300_K_per_cm3": 1.6e+19, "valence_top_at": "zone-boundary point k = (0, 1, 1)", "distance_to_the_next_valence_band_eV": 0.42}, "structure": {"cell": {"a": 6.736, "b": 12.269, "c": 13.482}, "sites": [["Rb", "8i", 0, 0, 0.3667], ["Pt", "4a", 0, 0, 0], ["Pt", "8e", 0.25, 0.25, 0], ["Te", "16m", 0, 0.1626, 0.1267]], "relaxed_in": "r²SCAN+rVV10", "starting_structure": "a calculated one from the Alexandria database"}, "ground_state": {"method": "r²SCAN+rVV10", "program": "dft", "energy_above_hull_meV_per_atom": 32, "magnetic_order": "none"}, "run_times": {"this_property": ["r²SCAN+rVV10 single point with band energies, 6 runs (9 atoms, 96 k-points): from 4 s (bands at 44 k-points) to 46 s (bands at 320 k-points) on 16 vCPUs, summing to 2.2 min.", "r²SCAN+rVV10 single point with band energies (9 atoms, 96 k-points, bands at 1 k-point): 12 s on 4 vCPUs (Intel Xeon).", "BoltzTraP2, band interpolation and Boltzmann transport (9 atoms, 4 bands, 769 irreducible k-points): 27 s on 4 vCPUs (AMD EPYC).", "Together these used 39 vCPU-minutes."]}}